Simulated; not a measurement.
{"formula": "Y7GeS5", "space_group": "Cmcm", "property": "orbital make-up of the electronic states", "method": {"name": "r²SCAN, with Löwdin's projections of the states", "program": "our DFT code", "known_error": "In our tests on 61 crystals, our DFT code and VASP agreed within 0.05 eV on a centre and 1 point on a share nine times in ten, but another choice of orbitals often changes a share by 10 to 60% of itself, and typically moves a centre by 0.1 eV, or by 0.3 for an early metal's d and 0.7 for a metal's p."}, "notes": ["Our DFT code projects the states on free atoms' orbitals, made orthogonal by Löwdin's method, and our own script averages over energy, so counts and shares are approximate.", "A shell's centre is the mean energy of the middle 80% of its filled states, over all its element's atoms, and its marks are the means around their 10% and 90% points. Its count includes its share of the bonds, so a formally empty shell has one too.", "Energies are from the Fermi level, and states are counted down to −17 eV. A shell may have gaps between its marks, so its centre is a mean and needn't be a level. Weight in a distant band can pull a mark far out, and the centre too.", "Densities of states are of both spins, and are converged to about 5%, except beside narrow peaks and in dips. Those at the Fermi level are averaged over about 0.1 eV, so beside a steep edge they take in its tail.", "The rest of the states lies in shells that aren't named, such as most elements' outer s, or in no orbital, as between the atoms. Most metals' empty p shells aren't projected on, so their neighbours' counts and shares take in part of that weight.", "The d shell of Y is wide enough to take in part of the neighbours' states, so its weight in the filled states and at the Fermi level can be too high."], "values": {"filled_shells": {"Y 4d": {"electrons_per_atom": 2.1, "centre_eV": null, "lower_mark_eV": null, "upper_mark_eV": -0.3}, "Ge 4s": {"electrons_per_atom": 1.4, "centre_eV": -8.46, "lower_mark_eV": -8.8, "upper_mark_eV": -7.4}, "Ge 4p": {"electrons_per_atom": 3.2, "centre_eV": -2.24, "lower_mark_eV": -2.9, "upper_mark_eV": -1.1}, "S 3p": {"electrons_per_atom": 4.6, "centre_eV": -5.39, "lower_mark_eV": -6.4, "upper_mark_eV": -4.6}}, "states_at_the_fermi_level_per_eV_per_atom": 0.48, "mean_states_per_eV_per_atom_in_ranges_from_the_fermi_level": {"−1.5 to 0 eV": 0.37, "−0.3 to 0 eV": 0.52, "0 to 0.3 eV": 0.57, "0 to 1.5 eV": 0.53}, "shares_at_the_fermi_level_percent": {"Y 4d": 84, "S 3p": 5, "Ge 4p": 1, "the rest": 10}, "states_at_the_fermi_level_per_eV_per_atom_of_its_element": {"Y 4d": 0.75, "Ge 4s": 0.01, "Ge 4p": 0.084, "S 3p": 0.061}}, "structure": {"cell": {"a": 3.948, "b": 12.797, "c": 23.157}, "sites": [["Y", "4c", 0, 0.4667, 0.25], ["Y", "8f", 0, 0.0942, 0.6138], ["Y", "8f", 0, 0.185, 0.1777], ["Y", "8f", 0, 0.3614, 0.537], ["Ge", "4c", 0, 0.8029, 0.25], ["S", "4a", 0, 0, 0], ["S", "8f", 0, 0.2745, 0.0711], ["S", "8f", 0, 0.4533, 0.6419]], "relaxed_in": "r²SCAN", "starting_structure": "a calculated one from the Alexandria database"}, "ground_state": {"method": "r²SCAN", "program": "our DFT code", "energy_above_hull_meV_per_atom": 20, "magnetic_order": "none"}, "notes_on_the_results": {"notes": ["Part of Y 4d lies far down, among the s bands, which pull its lower mark down to −9.9 eV, and can pull its centre too, which comes out at −3.21 eV, so neither is given as a value.", "Within 1.5 eV of the Fermi level the density of states, per eV and atom and averaged over about 0.1 eV, is highest (0.89) at the upper end of that range. Within 1.5 eV of the Fermi level it is lowest (0.18) at −1.30 eV."]}, "run_times": {"this_property": ["Our DFT code, r²SCAN single point with density of states (26 atoms, 300 k-points, 867-point k-mesh for the density of states): 3.0 min on 16 vCPUs (Intel Xeon)."]}}